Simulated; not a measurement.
{"formula": "KPbPS4", "space_group": "P2_1/m", "property": "orbital make-up of the electronic states", "method": {"name": "r²SCAN+rVV10, with Löwdin's projections of the states", "program": "our DFT code", "known_error": "In our tests on 61 crystals, our DFT code and VASP agreed within 0.05 eV on a centre and 1 point on a share nine times in ten, but another choice of orbitals often changes a share by 10 to 60% of itself, and typically moves a centre by 0.1 eV, or by 0.3 for an early metal's d and 0.7 for a metal's p."}, "notes": ["Our DFT code projects the states on free atoms' orbitals, made orthogonal by Löwdin's method, and our own script averages over energy, so counts and shares are approximate.", "A shell's centre is the mean energy of the middle 80% of its filled states, over all its element's atoms, and its marks are the means around their 10% and 90% points. Its count includes its share of the bonds, so a formally empty shell has one too.", "Energies are from the valence-band top, and states are counted down to −17 eV. A shell may have gaps between its marks, so its centre is a mean and needn't be a level. Weight in a distant band can pull a mark far out, and the centre too.", "The shares of the highest filled and the lowest empty state are means over any states that are degenerate with them. Those within 0.3 eV can differ, since a flatter band nearby can outweigh that state.", "The rest of the states lies in shells that aren't named, such as most elements' outer s, or in no orbital, as between the atoms. Most metals' empty p shells aren't projected on, so their neighbours' counts and shares take in part of that weight.", "These states are calculated without spin–orbit coupling, which would split Pb 6p.", "The remaining notes are on the crystal's structure and ground state.", "The gap in r²SCAN+rVV10 is typically 20 to 30% too narrow, by our tests.", "With spin–orbit coupling a gap in r²SCAN+rVV10 is usually too narrow, so it needn't be nearer the real one than the gap without."], "values": {"filled_shells": {"K 3p": {"electrons_per_atom": 6.0, "centre_eV": -12.92, "lower_mark_eV": -13.1, "upper_mark_eV": -12.5}, "Pb 6s": {"electrons_per_atom": 2.0, "centre_eV": -6.42, "lower_mark_eV": -8.5, "upper_mark_eV": -0.8}, "Pb 6p": {"electrons_per_atom": 1.4, "centre_eV": null, "lower_mark_eV": null, "upper_mark_eV": -1.2}, "P 3p": {"electrons_per_atom": 2.8, "centre_eV": null, "lower_mark_eV": null, "upper_mark_eV": -4.2}, "S 3p": {"electrons_per_atom": 4.7, "centre_eV": -2.03, "lower_mark_eV": -5.7, "upper_mark_eV": -0.3}}, "shares_within_0.3_eV_of_the_valence_band_top_percent": {"S 3p": 90, "Pb 6s": 6, "Pb 6p": 1, "the rest": 2}, "shares_within_0.3_eV_of_the_conduction_band_bottom_percent": {"Pb 6p": 35, "S 3p": 28, "P 3p": 5, "the rest": 31}, "shares_of_the_highest_filled_state_percent": {"S 3p": 86, "Pb 6s": 11, "P 3p": 1, "Pb 6p": 1, "the rest": 2}, "shares_of_the_lowest_empty_state_percent": {"Pb 6p": 41, "S 3p": 25, "P 3p": 4, "the rest": 31}}, "structure": {"cell": {"a": 6.525, "b": 6.611, "c": 8.619, "beta": 108.06}, "sites": [["K", "2e", 0.2049, 0.25, 0.4246], ["Pb", "2e", 0.2677, 0.25, 0.9569], ["P", "2e", 0.698, 0.25, 0.8001], ["S", "2e", 0.8689, 0.25, 0.0453], ["S", "2e", 0.8992, 0.25, 0.6601], ["S", "4f", 0.4995, 0.5033, 0.2499]], "relaxed_in": "r²SCAN+rVV10", "starting_structure": "a calculated one from the Alexandria database"}, "ground_state": {"method": "r²SCAN+rVV10", "program": "our DFT code", "energy_above_hull_meV_per_atom": 0, "magnetic_order": "none"}, "notes_on_the_results": {"notes": ["Part of Pb 6p lies far down, among the s bands, which pull its lower mark down to −12.1 eV, and can pull its centre too, which comes out at −3.49 eV, so neither is given as a value.", "Part of P 3p lies far down, among the s bands, which pull its lower mark down to −12.7 eV, and can pull its centre too, which comes out at −7.52 eV, so neither is given as a value.", "The highest energy at which K 3p holds most of the states is −12.81 eV, and the next band begins 0.15 eV above that."]}, "run_times": {"this_property": ["Our DFT code, r²SCAN+rVV10 single point with density of states (14 atoms, 48 k-points, 567-point k-mesh for the density of states): 39 s on 16 vCPUs (Intel Xeon)."]}}